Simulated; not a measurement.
{"formula": "MgMnF4", "space_group": "Cmmm", "property": "Bader charges", "method": {"name": "r²SCAN+U (U = 1.7 eV on Mn), with Bader's analysis of the density", "program": "our DFT code", "known_error": "In our tests on over 100 crystals, our DFT code's and VASP's mean charges of an element differed by 0.01 e in the median, and by about 0.3 e at most, in perchlorates, where our DFT code's match a calculation with all the electrons."}, "notes": ["A Bader charge is not an oxidation state: in a salt it's usually smaller, and in an alloy it also counts how the atoms share the space.", "Our own script averages the atoms' charges, and gives any maximum of the density on a bond between two like atoms of a non-metal or metalloid to those atoms.", "The remaining notes are on the crystal's structure and ground state.", "In our tests on five chlorides and bromides, the gap in r²SCAN with a U was up to 1.5 eV too narrow. We have tested no fluoride, whose gap may be several eV too narrow.", "r²SCAN+U can choose the wrong magnetic order, or give one to a crystal that really has none."], "caution": "The crystal's structure or ground state is in some doubt; see the notes after the results.", "values": {"mean_charges_e": {"Mg": 1.8, "Mn": 1.66, "F": -0.86}, "mean_basin_volumes_Å3": {"Mg": 4.6, "Mn": 9.8, "F": 14.4}}, "structure": {"cell": {"a": 6.771, "b": 6.739, "c": 3.164}, "sites": [["Mg", "2a", 0, 0, 0], ["Mn", "2c", 0.5, 0, 0.5], ["F", "4h", 0.1871, 0, 0.5], ["F", "4i", 0, 0.2924, 0]], "relaxed_in": "r²SCAN+U (U = 1.7 eV on Mn)", "starting_structure": "a calculated one from the Open Quantum Materials Database"}, "ground_state": {"method": "r²SCAN+U", "program": "our DFT code", "energy_above_hull_meV_per_atom": 13, "magnetic_order": "ferromagnetic", "kind_of_order_is_decided_in_this_method": false}, "notes_on_the_results": {"notes": ["The remaining notes are on the crystal's structure and ground state.", "Another structure of this formula, one from Alexandria in space group P2_1/c, lies 7 meV per atom below the crystal.", "The magnetic order is undecided, since the lowest states are too close to rank with confidence.", "The gap depends on the order: in r²SCAN+U and on the same k-points, another state, with opposed spins and no net moment, has a gap that is 0.32 eV wider."]}, "run_times": {"this_property": ["Our DFT code, r²SCAN+U single point with Bader charges (6 atoms, 512 k-points, spin-polarised): 37 s on 4 vCPUs (Intel Xeon)."]}}